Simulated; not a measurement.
{"formula": "HfZr2InN", "space_group": "P4/mmm", "property": "Bader charges", "method": {"name": "r²SCAN, with Bader's analysis of the density", "program": "our DFT code", "known_error": "In our tests on over 100 crystals, our DFT code's and VASP's mean charges of an element differed by 0.01 e in the median, and by about 0.3 e at most, in perchlorates, where our DFT code's match a calculation with all the electrons."}, "notes": ["A Bader charge is not an oxidation state: in a salt it's usually smaller, and in an alloy it also counts how the atoms share the space.", "Our own script averages the atoms' charges, and gives any maximum of the density on a bond between two like atoms of a non-metal or metalloid to those atoms.", "Electrons between the atoms, as in an electride, count as an atom's unless the density has a maximum there.", "The values leave out spin–orbit coupling."], "structure": {"cell": {"a": 4.601, "c": 4.292}, "sites": [["Hf", "1a", 0, 0, 0], ["Zr", "2e", 0, 0.5, 0.5], ["In", "1c", 0.5, 0.5, 0], ["N", "1b", 0, 0, 0.5]], "relaxed_in": "r²SCAN", "starting_structure": "a calculated one from the Alexandria database"}, "values": {"mean_charges_e": {"Hf": 1.06, "Zr": 1.19, "In": -1.37, "N": -2.06}, "mean_basin_volumes_Å3": {"Hf": 17.4, "Zr": 16.5, "In": 28.3, "N": 12.2}}, "ground_state": {"method": "r²SCAN", "program": "our DFT code", "energy_above_hull_meV_per_atom": 100, "magnetic_order": "none"}, "run_times": {"this_property": ["Our DFT code, r²SCAN single point with Bader charges (5 atoms, 972 k-points): 26 s on 4 vCPUs (Intel Xeon)."]}}